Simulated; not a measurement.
{"formula": "Hf4Rh7Si6", "space_group": "Im-3m", "property": "plasma frequency and Fermi velocity", "method": {"name": "r²SCAN", "program": "The DFT code and BoltzTraP2 26.3.1", "known_error": "In our tests on 28 metals, its plasma frequencies missed the measured ones by 13% in the median and were mostly too high, most of all in the magnets Fe and FeSn, at 1.7 and 2.6 times the measured."}, "notes": ["BoltzTraP2 interpolated the bands from 47 irreducible k-points. The sums over the Fermi surface are at 300 K, without spin–orbit coupling. The plasma frequency is Drude's, unscreened. All electrons are taken to have one mean free path λ, which isn't calculated. Correlations that make electrons heavier are left out."], "values": {"plasma_frequency_eV": 2.08, "rms_fermi_velocity_1e5_m_per_s": 2.85, "resistivity_times_mean_free_path_1e-16_ohm_m2": 34.3}, "structure": {"cell": {"a": 7.995}, "sites": [["Hf", "8c", 0.25, 0.25, 0.25], ["Rh", "2a", 0, 0, 0], ["Rh", "12d", 0.25, 0, 0.5], ["Si", "12e", 0.3199, 0, 0]], "relaxed_in": "r²SCAN", "starting_structure": "a calculated one from the Alexandria database"}, "ground_state": {"method": "r²SCAN", "program": "dft", "energy_above_hull_meV_per_atom": 0, "magnetic_order": "none"}, "notes_on_the_results": {"notes": ["On their own k-mesh, these sums have 0.31 states per eV and atom at the Fermi level."]}, "run_times": {"this_property": ["r²SCAN single point with band energies (17 atoms, 6×6×6 k-mesh, bands at 20 k-points): 16 s on 4 vCPUs (AMD EPYC).", "r²SCAN single point with band energies, 2 runs (17 atoms, 6×6×6 k-mesh): 9 s (bands at 47 k-points) and 40 s (bands at 320 k-points) on 16 vCPUs (AMD EPYC).", "BoltzTraP2, band interpolation and Boltzmann transport, 2 runs (17 atoms, 4 bands): 2 s (47 irreducible k-points) and 3 s (20 irreducible k-points) on 4 vCPUs (AMD EPYC).", "Together these used 14 vCPU-minutes."]}}